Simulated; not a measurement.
{"formula": "C11H11ClN4O2", "space_group": "Cc", "property": "refractive index and optical absorption", "method": {"name": "r²SCAN+rVV10 by independent particles, moved to HSE06's gap, without excitons, local fields, phonons or spin–orbit coupling", "program": "dft", "known_error": "In our tests on three crystals of molecules or rare-gas atoms the refractive index was 6 to 9% too high, partly because their relaxed cells are denser than the measured ones."}, "notes": ["Local fields, which are strong in a molecule or a molecular ion, would lower the index most along its bonds, and can halve the birefringence, though they hardly changed a carbonate's.", "The onsets rest on HSE06's gap, which is too narrow in such crystals, and leave out excitons, which lower a real edge and so take back much of that error, or reverse it. In our two tests, that gap lay 0.3 and 0.4 eV above the measured edge of absorption.", "Coordinates of k are in the reciprocal axes of the conventional cell.", "The remaining notes are on the crystal's structure and ground state.", "In a crystal of molecules, the gap in r²SCAN+rVV10 was typically 35 to 45% narrower than by G₀W₀ in our tests."], "values": {"refractive_index_at_long_wavelengths": 1.8, "electronic_permittivity": 3.24, "refractive_index_at_589_nm": 1.86, "refractive_index_at_589_nm_by_polarisation": {"at 36° from a": 1.63, "at 23° from c": 1.91, "along b": 2.01}, "birefringence_at_long_wavelengths": 0.324, "birefringence_at_589_nm": 0.382, "abbe_number": 18, "onset_of_direct_absorption_at_1_per_μm_eV": 4.1, "onset_above_band_gap_eV": 0.01, "onset_of_direct_absorption_at_10_per_μm_eV": 4.1, "direct_absorption_at_589_nm_per_μm": 0, "efficiency_of_an_ideal_solar_cell_0.5_μm_thick_by_direct_absorption_percent": 0.0}, "structure": {"cell": {"a": 12.702, "b": 7.639, "c": 11.716, "beta": 102.71}, "sites": [["C", "4a", 0, 0.0071, 0], ["C", "4a", 0.004, 0.1144, 0.5908], ["C", "4a", 0.0471, 0.0352, 0.4064], ["C", "4a", 0.0552, 0.2738, 0.5884], ["C", "4a", 0.0965, 0.1971, 0.4067], ["C", "4a", 0.103, 0.3177, 0.4962], ["C", "4a", 0.2454, 0.1933, 0.0608], ["C", "4a", 0.2573, 0.3352, 0.8684], ["C", "4a", 0.3173, 0.2808, 0.7759], ["C", "4a", 0.3383, 0.0674, 0.9157], ["C", "4a", 0.4313, 0.1944, 0.4347], ["H", "4a", 0.0447, 0.0563, 0.8359], ["H", "4a", 0.0557, 0.3673, 0.6581], ["H", "4a", 0.1425, 0.4424, 0.4937], ["H", "4a", 0.1644, 0.2481, 0.048], ["H", "4a", 0.171, 0.3523, 0.8309], ["H", "4a", 0.2442, 0.0596, 0.0924], ["H", "4a", 0.2894, 0.4594, 0.908], ["H", "4a", 0.301, 0.2722, 0.1254], ["H", "4a", 0.4067, 0.0434, 0.7699], ["H", "4a", 0.4092, 0.3264, 0.5769], ["H", "4a", 0.4651, 0.417, 0.1617], ["O", "4a", 0.3276, 0.3653, 0.691], ["O", "4a", 0.4699, 0.1833, 0.3463], ["N", "4a", 0.2771, 0.1914, 0.95], ["N", "4a", 0.3582, 0.1183, 0.8083], ["N", "4a", 0.3698, 0.0724, 0.4765], ["N", "4a", 0.4464, 0.3367, 0.5083], ["Cl", "4a", 0.1487, 0.2517, 0.2857]], "relaxed_in": "r²SCAN+rVV10", "starting_structure": "a measured one from the Crystallography Open Database"}, "ground_state": {"method": "r²SCAN+rVV10", "program": "dft", "energy_above_hull_meV_per_atom": 218, "magnetic_order": "none"}, "notes_on_the_results": {"notes": ["Every transition is moved up by 0.79 eV, which makes the least direct gap 4.10 eV, as in HSE06. That is also its band gap, to within 0.02 eV.", "The transition across r²SCAN+rVV10's least direct gap, at the zone-boundary point k = (0.5, 0.5, −0.5), is allowed: its Kane energy 2|p|²/m is 1.86 eV, as a mean over polarisations.", "Some polarisation reaches 1 per μm at 4.10 eV, and at 4.23 eV all of them do, a spread of 0.13 eV. The first polarisation lies along b and the last at 5° from c, 90° apart.", "Up to 11 eV, the mean ε₂, smoothed by 0.1 eV, has peaks of 3.8 at 4.4 eV, 3.0 at 5.0 eV, 3.4 at 6.0 eV and 2.3 at 7.1 eV."]}, "run_times": {"this_property": ["HSE06 single point with band energies (58 atoms, 15 k-points, bands at 6 k-points): 2.5 min on 16 vCPUs (Intel Xeon).", "r²SCAN+rVV10 single point with independent-particle optics (58 atoms, 36 k-points, 231 bands, k·p interpolation between the k-points): 1.8 min on 16 vCPUs (Intel Xeon).", "r²SCAN+rVV10 single point with independent-particle optics (58 atoms, 36 k-points, 1 k-point for the optics, 81 empty bands): 42 s on 16 vCPUs (Intel Xeon).", "Together these used 78 vCPU-minutes."]}}